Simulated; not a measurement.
{"formula": "Y2Cu3Zn4", "space_group": "Fmmm", "property": "optical response and colour of a metal", "method": {"name": "r²SCAN", "program": "dft", "known_error": "In our tests on 21 metals, its reflectance near 633 nm missed the measured one by 4 percentage points in the median, but by 19 to 28 in copper, TiN and AuAl₂, and in an earlier test by 38 in VN."}, "notes": ["The spectrum is that of independent particles, without local fields or spin–orbit coupling. The free electrons' damping isn't calculated, but taken as 0.1 eV. The transitions between bands are smeared by 0.1 eV, and their lifetimes, which would smooth peaks and dips, are left out.", "A reflectance is a flat surface's at normal incidence, and the colour is that of its mirror reflection in daylight. They and ε are means over polarisations. The film is free-standing and has that mean ε, and the sunlight is AM1.5G. The sphere is far smaller than the wavelength, and a value for a range is a mean over photon energy.", "r²SCAN puts the filled d bands of Cu too high, so any transitions from them begin too low, in a true metal by some tenths of an eV.", "The lowest plasmon is taken as the first energy at which ε₁ rises through zero with an ε₂ under 2, or under 5 if that zero is sharp. The strongest peak of energy loss can lie far higher. Over 8 eV ε₁ often grazes zero, so the plasmon can be many eV wide, and another zero could have counted. Its energy hasn't been tested against measurement."], "values": {"unscreened_plasma_energy_of_free_electrons_eV": 4.27, "least_unscreened_plasma_energy_over_polarisations_eV": 3.65, "polarisation_of_plasmon_and_onset": "along a", "lowest_plasmon_eV": 12.56, "interband_onset_eV": null, "reflectance_percent": {"450 nm": 69, "550 nm": 68, "633 nm": 70, "650 nm": 70}, "permittivity_at_633_nm": {"ε1": -14, "ε2": 23}, "interband_ε2": {"0.5 eV": 93, "0.75 eV": 55, "1 eV": 55, "1.25 eV": 36, "1.5 eV": 35, "2 eV": 22, "3 eV": 7.8, "5 eV": 6.4}, "plasmonic_quality_−ε1/ε2_at_633_nm": 0.59, "colour_CIELAB": {"L*": 87, "a*": 0, "b*": 1, "C*": 1}, "sunlight_absorbed_by_an_opaque_piece_percent": 31, "daylight_through_a_10_nm_film_percent": 20, "width_of_hyperbolic_range_eV": 0.0, "absorption_of_a_small_sphere_in_water_um2_per_um3": {"400 to 700 nm": 16, "700 to 1350 nm": 3.6}, "mean_interband_ε2_from_800_to_2500_nm": 51}, "structure": {"cell": {"a": 5.063, "b": 8.958, "c": 13.138}, "sites": [["Y", "8i", 0, 0, 0.3684], ["Cu", "4a", 0, 0, 0], ["Cu", "8e", 0.25, 0.25, 0], ["Zn", "16m", 0, 0.1674, 0.1617]], "relaxed_in": "r²SCAN", "starting_structure": "a calculated one from the Alexandria database"}, "ground_state": {"method": "r²SCAN", "program": "dft", "energy_above_hull_meV_per_atom": 80, "magnetic_order": "none"}, "notes_on_the_results": {"notes": ["The free electrons' plasma energy is 4.27 eV (4.7 along a, 4.4 along b and 3.6 along c). The plasmon is given for light polarised along a, where the crystal conducts best. That polarisation's ε₁ first rises through zero at 1.51 eV, but with an ε₂ of 27 that is too damped to count as a plasmon. The lowest zero that is sharp, or has little loss, is the plasmon at 12.56 eV.", "Up to 8 eV, the mean ε₂ of the transitions between bands has a local peak of 7.4 at 4.4 eV. For light polarised along a, the ε₂ of the transitions between bands is already over 1 at 0.3 eV, the lowest energy that is looked at, so no onset is given. A clear window, in which it stays under 1 just above the plasmon, is looked for only where the plasmon lies under 5 eV.", "At 633 nm, by axis, ε is −5.4 + 28i along a, −14 + 25i along b and −22 + 18i along c. Depending on the polarisation, it reflects 63% along a, 69% along b and 79% along c, a contrast of 16 points.", "Between 0.5 and 5 eV, a small sphere of it in water absorbs with its most prominent peak at 3.56 eV, where its cross-section for each volume is 69 μm² per μm³ and ε is −2.0 + 4.4i for the polarisation that absorbs most. The sphere's plasmon needs ε₁ near −3.5 and a small ε₂.", "From 3.86 eV to 4.40 eV, ε₁ is negative for one polarisation and positive for another, and that is the widest of several such stretches. But to count as hyperbolic it has to be larger in size than ε₂ in both, and no such range is 0.05 eV wide. Within that stretch it comes nearest at 4.12 eV, where ε is −1.8 + 7.2i along a, −2.2 + 6.3i along b and 1.4 + 6.5i along c."]}, "run_times": {"this_property": ["r²SCAN single point with independent-particle optics (9 atoms, 480 k-points, 240-point k-mesh for the optics, 121 bands, k·p interpolation between the k-points): 2.1 min on 4 vCPUs (AMD EPYC)."]}}